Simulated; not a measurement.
{"formula": "BaIn2GaSn", "space_group": "Imm2", "property": "Mössbauer parameters", "of": {"nucleus": "119Sn"}, "method": {"name": "r²SCAN", "program": "dft", "known_error": "In our tests its isomer shifts missed 27 measured ones by 0.12 mm/s on average, and its splittings were typically a quarter off, and too large for tin(II)."}, "notes": ["The parameters are for atoms at rest. Velocities are for the γ ray of 23.87 keV. The splitting has the sign of eQVzz, for the excited level's tabulated quadrupole moment Q of −132 mb (Stone, IAEA, INDC(NDS)-0833, 2021).", "The isomer shift is against CaSnO₃ or SnO₂, from the density at the nucleus by a straight line that is fitted to the measured shifts of 27 sites. How well it ranks similar crystals hasn't been tested.", "Spin–orbit coupling is left out, which can move the gradients at and beside In and Sn. In our tests it moved some heavy elements' by next to nothing, and Bi's in Bi₂Se₃ by over half.", "The remaining notes are on the crystal's structure and ground state.", "r²SCAN puts grey tin, the reference for Sn, about 0.1 eV per atom too far below white tin, the metal (against the real difference in Mehl et al., arXiv:2010.07168). So a metal's formation energy can be about 0.1 eV too high for each Sn atom, as our fit to measured intermetallics also finds, with a wide scatter. That changes its energy above the hull only where elemental Sn is a competing phase."], "structure": {"cell": {"a": 5.239, "b": 4.924, "c": 11.331}, "sites": [["Ba", "2a", 0, 0, 0], ["In", "2a", 0, 0, 0.3608], ["In", "2b", 0, 0.5, 0.7514], ["Ga", "2b", 0, 0.5, 0.2357], ["Sn", "2a", 0, 0, 0.6137]], "relaxed_in": "r²SCAN", "starting_structure": "a calculated one from the Alexandria database"}, "values": {"sites": {"Sn": {"isomer_shift_mm_per_s": 2.0, "quadrupole_splitting_mm_per_s": -0.3, "Vzz_1e21_V_per_m2": 3.39, "asymmetry": 0.73, "Vzz_axis": "along a"}}}, "ground_state": {"method": "r²SCAN", "program": "dft", "energy_above_hull_meV_per_atom": 35, "magnetic_order": "none"}, "notes_on_the_results": {"notes": ["By Löwdin's projections, Sn's valence shell holds 1.28 s and 2.72 p electrons, of which the p orbital along the axis of Vzz holds 0.89 electrons, and the two across it 0.92 each on average. These counts move charge from anions to cations, so they compare only between sites with like neighbours, and to about 0.03 electron. In our tests an imbalance of under 0.2 electron followed the gradient poorly. In a few test crystals an s electron was worth about +3.6 mm/s of shift, and a p electron −0.4."]}, "run_times": {"this_property": ["r²SCAN single point with electric field gradients (5 atoms, 3,072 k-points): 25 s on 16 vCPUs (AMD EPYC).", "r²SCAN single point with electric field gradients (5 atoms, 1,296 k-points): 45 s on 4 vCPUs (AMD EPYC).", "r²SCAN single point (5 atoms, 600 k-points): 25 s on 4 vCPUs (AMD EPYC).", "Together these used 11 vCPU-minutes."]}}